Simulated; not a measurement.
{"formula": "LaAs2P3", "space_group": "P2_1/m", "property": "point defect", "of": {"defect": "C on P's site", "site": ["P", "4f", 0.3841, 0.593, 0.0219]}, "method": {"name": "HSE06 supercell at one k-point, with the atoms held where r²SCAN left them after a search in PBEsol, and corrected for its size", "program": "VASP 6.6.1, with our DFT code for the band gap and the permittivities, and pydefect 0.10.1 for the correction", "known_error": "Only two deep acceptors' levels were checked, which were 0.06 and 0.13 eV deeper than measured; those tests had no host whose gap r²SCAN closes."}, "notes": ["Charges from +1 to −3 were calculated, in a supercell of 48 atoms whose images lie 9.9 Å apart. There, at one mean-value k-point, away from Γ, VASP relaxed 16 defect structures with PBEsol, and then, with r²SCAN, the best at each charge that the defect held. A relaxation stops, often at its first step in the second functional, once it is predicted to gain under 4 meV more in the first or 8 meV in the second, and that gain is counted. One that runs out of steps may have up to 50 meV left. The size correction (after Kumagai and Oba) uses a static permittivity of 15 to 20 by axis, from our DFT code's perturbation theory with r²SCAN. That functional gives this crystal next to no gap, so the permittivity is a rough one, from a coarse k-mesh that avoids the points of high symmetry, and with the response to a field in HSE06. Of two sites it is on the one that is lowest at a charge of −1, by 0.10 eV in PBEsol. Its other charges were started only there, and on another site its levels may differ."], "caution": "Some of these results are doubtful; see the notes after them.", "structure": {"cell": {"a": 4.967, "b": 9.854, "c": 5.771, "beta": 107.26}, "sites": [["La", "2e", 0.0807, 0.25, 0.3861], ["As", "4f", 0.2785, 0.5517, 0.3778], ["P", "2e", 0.2837, 0.25, 0.9325], ["P", "4f", 0.3841, 0.593, 0.0219]], "relaxed_in": "r²SCAN", "starting_structure": "a calculated one, made by putting other elements into a structure from the Materials Project or the Crystallography Open Database and relaxing it with the learned potential PET-OMat"}, "values": {"host_band_gap_eV": 0.09, "stable_charges": [0, -1], "transition_levels": [{"charges": "0/-1", "above_valence_band_eV": 0.02, "below_conduction_band_eV": 0.07, "kind": "shallow acceptor"}]}, "ground_state": {"method": "r²SCAN", "program": "our DFT code", "energy_above_hull_meV_per_atom": 11, "magnetic_order": "none"}, "notes_on_the_results": {"notes": ["VASP then ran HSE06 on two of the defect's structures and on the perfect cell, with the atoms held. Those are the states that were stable in r²SCAN or might become so, and the hybrid hasn't tested any other charge. The valence-band top is the perfect cell's highest level, moved by r²SCAN's step from its k-point to the true top, and the gap of 0.1 eV is HSE06's by our DFT code.", "As the Fermi level rises through the gap, the defect's charge goes from 0 to −1. (0/−1) is shallow: no deeper state of its hole was found, and a hydrogen-like model with a calculated band mass of 0.45 free-electron masses binds it by roughly 0.019 eV. No positive state was found to be stable in the gap.", "Counting from the valence-band top, the study from r²SCAN's energies, in the same gap, has (0/−1) shallow, about 0.019 eV from the valence-band top by a hydrogen-like model.", "At a charge of −1, it has 2 P at 1.82 to 1.85 Å and 1 As at 1.98 Å, where P had 2 P at 2.22 Å and 1 As at 2.30 Å.", "In HSE06 some of the charge is in a band at a charge of 0, so that state is left out.", "Much of the conduction-band bottom lies on La, whose 4f levels r²SCAN misplaces, so the defect's levels are less sure than usual.", "These further numbers aren't settled. A state at a charge of 0 isn't counted, since some of the charge is in a band. If it is counted, then by HSE06's own states, at 0 and −1, (0/−1) lies 0.07 eV inside the valence band. The energy of so spread a hole depends on the cell. At its one k-point, the perfect crystal's highest filled level lies 0.27 eV below the valence-band top, and the hole gains up to 0.12 eV by exchange with itself.", "With so narrow a gap in r²SCAN the bands are far from parabolic, so the band mass is rough, and so is a shallow level's depth. Only the nearest neighbours are listed, so longer bonds may be left out.", "A shallow level's depth isn't the hybrid's own, since the model takes its mass and permittivity from the study in r²SCAN. The level (0/−1) lies so near the conduction-band bottom that the charge −1 may not be stable.", "In r²SCAN the crystal's bands meet or nearly do, so its step to the valence-band top is rough.", "The remaining notes are on the crystal's structure and ground state.", "The ground state's bands, in r²SCAN, touch or overlap only slightly, and that functional can close a real gap."]}, "run_times": {"this_property": ["Our DFT code, r²SCAN single point (12 atoms, 40 k-points): 13 s on 4 vCPUs (Intel Xeon Platinum 8259CL).", "Our DFT code, HSE06 single point with band energies, 2 runs (12 atoms, 72 k-points): 3.0 min (bands at 5 k-points) and 4.8 min (bands at 4 k-points) on 16 vCPUs (AMD EPYC).", "Our DFT code, r²SCAN single point with band energies (12 atoms, 90 k-points, bands at 4 k-points): 10 s on 4 vCPUs (AMD EPYC 9R45).", "Our DFT code, r²SCAN DFPT permittivity and Born charges with their ground state (12 atoms, 40 k-points): 28 min on 4 vCPUs (Intel Xeon Platinum 8259CL).", "Our DFT code, HSE06 DFPT permittivity and Born charges with their ground state (12 atoms, 40 k-points): 54 min on 32 vCPUs (Intel Xeon).", "Our DFT code, r²SCAN DFPT Γ-point phonons with their ground state (12 atoms, 40 k-points): 45 min on 4 vCPUs (Intel Xeon 6975P-C).", "pydefect, finite-size charge corrections, 17 runs: 2 to 3 s each on 4 vCPUs (AMD EPYC), summing to 50 s.", "Its runs, timed or not, include those on the perfect crystal, and the semilocal search for the defect's structures."]}}